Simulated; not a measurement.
{"step": "CH3OH* → CH3O* + H*", "covered_by": "(MeCp)*, 3 in the cell, or 1.9 a nm²", "abbreviations": {"MeCp": "methylcyclopentadienyl, C6H7"}, "face": "Rh(111)", "about": "Part of a network of reactions for the thermal atomic layer deposition of Rh on itself. The slab was cut from the crystal at rev-vdW-DF2's lattice (a = 3.811 Å), and is 6.6 Å thick, with its lowest 50% of atoms held. In rev-vdW-DF2's tests of this slab with Cl, CO and an adatom, a finer k-mesh than the energies' moved an energy of adsorption by up to 0.01 eV (0.6%), a wider cell (where the site was the same) by 0.04 eV (2.1%), and more held layers by 0.06 eV (3.0%), where the percentages are of those energies' mean size. The clean slab has no moment in rev-vdW-DF2, but r²SCAN+rVV10 has a magnetic state that is 3 meV an atom lower, which isn't used.", "method": "Plane-wave PAW DFT in our DFT code. rev-vdW-DF2 made the structures and vibrations, from starts that learned potentials proposed, and r²SCAN+rVV10, optB88-vdW and RPBE are single points on those structures. optB88-vdW is close kin to rev-vdW-DF2, so their agreement shows little. RPBE has no dispersion, so it binds large fragments too weakly, to the slab and to each other. A star marks what is adsorbed. Energies are electronic, with no zero-point energy unless they say so. PET-MAD ran with D3 dispersion. The slab is Rh100, with its lowest 50 atoms held, in a cell of 1.57 nm² by 25 Å, with a dipole correction. Its k-mesh is 2×2 shifted for structures and 3×3 for energies, which are extrapolated from a Gaussian smearing of 0.2 eV. Each energy had a search for lower electronic states. rev-vdW-DF2's also tested for a magnet, and the other methods have spin only where it found one. In a bond or a structure the slab's atoms are marked (s) and the layer's (l), and z is from the slab's highest atom under the layer alone. Atoms count as bonded within 1.22 times the sum of their covalent radii plus 0.1 Å, and hollows of different stacking aren't told apart. Wavenumbers are with the slab held still, so by the reduced mass the stretch of a bond to one of its atoms is too low, by up to about half where that atom is much the lighter. The layer is held still too, so the stretch of a heavy atom's bond to one of its light atoms can be several times too low. The layer's copies are spectators, and whatever the equation names is added to them. Every structure has that same count, which stay whole on the slab but are arranged anew, and its energy is taken against the layer alone, as its own search arranged it, which needn't be the lowest way. What is added can squeeze the spectators into the rest of a small cell, which can cost more than on a wide face at this coverage. Only a metal atom that is added, bare or in a complex, may bond to spectators, and not if one of its ligands is their like. Any other bond to one counts as another species, and so as another step. Whether such a layer would form, or last at a process's temperature, isn't tested here. Each reactant and product is at its lowest found, in a cell of its own with the whole layer.", "the_layer_alone_in_rev-vdW-DF2": {"copies_by_their_bonds": {"C to 1 Rh (×5)": 3}}, "search": "The learned potential PET-MAD began 18 scans and 40 guesses with the bonds half made, tried tops in 64 further arrangements of the spectators, and refined the lowest. DFT tried 3 of its lowest paths, and a lower one may exist. Moves between sites, of the spectators too, are taken to be faster than the step.", "known_errors": ["Against 15 barriers of small molecules on Ru, Rh, Ir and NiAl, derived from measurements (three are those of functionals that match molecular beams, one of them RPBE), the mean absolute error was 0.41 eV (46% of the mean size) in rev-vdW-DF2, 0.50 (55%) in r²SCAN+rVV10, 0.35 (39%) in optB88-vdW and 0.16 (18%) in RPBE. On average rev-vdW-DF2 put the 7 from the gas 0.56 eV (77%) too low, the 5 splittings on the surface 0.29 eV (31%) too low and the 3 recombinations 0.28 eV (22%) too high. In rev-vdW-DF2, 29 differences between them of over 0.2 eV (0.87 on average) were 58% off, and 86% had the right sign. So rev-vdW-DF2 missed our pass mark (0.2 eV and 25%, with differences under 50% off and 85% right in sign). RPBE met it. Trends between faces are barely tested. No measured case had a halogen, a precursor or a large ligand, or was on Mo or a silicide.", "That check is of clean faces. Among spectators only two values were checked, water's binding among O on Ru and CO's barrier to burning among O on Rh (with 0.44 of a layer, against the measured 0.5), and the mean absolute error was 0.18 eV (20% of the mean size) in rev-vdW-DF2, 0.33 (37%) in r²SCAN+rVV10, 0.18 (21%) in optB88-vdW and 0.27 (30%) in RPBE. These are too few for a pass.", "A lower arrangement may exist. A fragment that is no step's reactant has seldom had such a start.", "Of 161 random states and tops on covered faces, a search twice as long from another seed found one lower by over 0.1 eV for 29 (18%), by 1.12 eV at most, and only a higher one for 25. It found one for 1 of the 2 that had none.", "In 14 random cases with no spin in the narrower cells, VASP's r²SCAN+rVV10 gave the saddles' heights over their two ends within 0.008 eV of this program's on average (1.0% of their mean size), and 0.04 eV at worst."], "outcome": "The top is a saddle that was converged on DFT's forces, with a negative curvature along its mode. DFT relaxations from its two sides gave the structures before and after it. Those could stop at 0.05 eV/Å, so either may be a shelf and no true minimum.", "top_above_the_reactants_eV": {"covered": {"rev-vdW-DF2": 0.6, "r²SCAN+rVV10": 0.57, "optB88-vdW": 0.65, "RPBE": 0.89, "range": "0.32 eV, 47% of their mean size (0.08 eV without RPBE)"}, "clean": {"rev-vdW-DF2": 0.81, "r²SCAN+rVV10": 0.86, "optB88-vdW": 0.85, "RPBE": 0.93}}, "top_above_the_free_molecule_eV": {"covered": {"rev-vdW-DF2": 0.09, "r²SCAN+rVV10": -0.03, "optB88-vdW": 0.06, "RPBE": 0.99, "range": "1.02 eV, 349% of their mean size (0.12 eV without RPBE)", "signs": "too near zero to tell"}, "clean": {"rev-vdW-DF2": 0.15, "r²SCAN+rVV10": 0.03, "optB88-vdW": 0.15, "RPBE": 0.91}}, "top_above_the_products_eV": {"covered": {"rev-vdW-DF2": 0.76, "r²SCAN+rVV10": 0.88, "optB88-vdW": 0.76, "RPBE": 0.69, "range": "0.19 eV, 25% of their mean size (0.12 eV without RPBE)"}, "clean": {"rev-vdW-DF2": 1.01, "r²SCAN+rVV10": 1.15, "optB88-vdW": 1.0, "RPBE": 0.89}}, "reaction_energy_eV": {"covered": {"rev-vdW-DF2": -0.16, "r²SCAN+rVV10": -0.31, "optB88-vdW": -0.11, "RPBE": 0.21, "range": "0.52 eV, 263% of their mean size (0.20 eV without RPBE)", "signs": "differ, but only by RPBE's"}, "clean": {"rev-vdW-DF2": -0.2, "r²SCAN+rVV10": -0.3, "optB88-vdW": -0.15, "RPBE": 0.04}}, "rise_of_the_top_from_the_clean_face_eV": {"rev-vdW-DF2": -0.06, "r²SCAN+rVV10": -0.06, "optB88-vdW": -0.09, "RPBE": 0.08, "range": "0.17 eV, of values near zero (0.03 eV without RPBE)", "signs": "differ, but only by RPBE's"}, "rates": {"about": "By transition-state theory, at kT/h over the highest in free energy of the top and the two sides, with no tunnelling, diffusion or count of equivalent paths. Where two fragments meet, a constant is per site, and is to be multiplied by both coverages. The adsorbate's atoms vibrate harmonically on a rigid slab, with imaginary modes and those under 50 cm⁻¹ raised to that, which understates the entropy of what is loosely bound. They leave out the layer's own vibrations and the entropy of its arrangements.", "°C": [200, 300, 400], "forward": {"rev-vdW-DF2_zero_point_change_to_the_top_eV": -0.19, "rev-vdW-DF2_prefactor_over_the_top_at_300_°C_per_s": "1.3e+11", "log10_rate_constant_per_s": {"rev-vdW-DF2": [6.7, 7.5, 8.1], "r²SCAN+rVV10": [7.1, 7.8, 8.3], "optB88-vdW": [6.2, 7.1, 7.7], "RPBE": [3.6, 4.9, 5.9], "range": [3.5, 2.9, 2.4], "range_without_RPBE": [0.9, 0.7, 0.6]}}, "backward": {"rev-vdW-DF2_zero_point_change_to_the_top_eV": -0.08, "rev-vdW-DF2_prefactor_over_the_top_at_300_°C_per_s": "8.1e+12", "log10_rate_constant_per_s": {"rev-vdW-DF2": [5.6, 7.0, 7.9], "r²SCAN+rVV10": [4.3, 5.9, 7.0], "optB88-vdW": [5.6, 6.9, 7.9], "RPBE": [6.4, 7.6, 8.4], "range": [2.1, 1.7, 1.4], "range_without_RPBE": [1.3, 1.1, 0.9]}}, "from_the_gas": {"about": "Of an ideal gas that is trapped at every collision, and then either leaves or takes this step, on 15 sites a nm². It assumes a free way to where the path begins, which may be a ready hole in the layer, so the real chance may be orders of magnitude lower.", "collisions_per_site_and_s_at_10_Pa": [14000.0, 13000.0, 12000.0], "log10_chance_per_collision_if_the_way_in_is_free": {"rev-vdW-DF2": [-3.2, -3.2, -3.2], "r²SCAN+rVV10": [-2.0, -2.2, -2.3], "optB88-vdW": [-2.9, -3.0, -3.0], "RPBE": [-12.8, -11.1, -9.9], "range": [10.8, 8.9, 7.6], "range_without_RPBE": [1.2, 1.0, 0.9]}}}, "in_rev-vdW-DF2": {"apart": {"CH3OH*": "no bond to the slab", "CH3O*": "O to 3 Rh", "H*": "H to 3 Rh"}, "along_the_path": {"before": {"eV_against_the_top_on_the_structures_mesh": -0.59, "parting_O5–H6_Å": 0.99, "bonded": "no bond to the slab"}, "top": {"eV_against_the_top_on_the_structures_mesh": 0.0, "parting_O5–H6_Å": 1.5, "bonded": "O to 1 Rh; H to 1 Rh"}, "after": {"eV_against_the_top_on_the_structures_mesh": -0.55, "parting_O5–H6_Å": 3.26, "bonded": "O to 1 Rh; H to 3 Rh"}}, "at_the_top": {"bonds_to_the_slab_Å": {"O5–Rh(s)": [2.12], "H6–Rh(s)": [1.71]}, "own_bonds_Å": {"C1–H2": 1.11, "C1–H3": 1.12, "C1–H4": 1.11, "C1–O5": 1.41}, "bader_charge_e": -0.33, "bader_charges_e": {"C1": 0.5, "H2": -0.0, "H3": -0.01, "H4": -0.01, "O5": -0.95, "H6": 0.14}, "work_function_eV": {"the_layer_alone": 3.85, "with_it": 3.86}, "wavenumbers_cm-1": "560i 88 99 206 229 284 367 602 897 1024 1108 1116 1385 1402 1407 2736 2868 2912", "to_the_nearest_spectators_Å": ["H3–H(l) 2.40", "O5–H(l) 2.55", "H6–H(l) 2.98"], "structure_Å": "C1 0.00 0.00 2.68; H2 0.34 0.19 3.71; H3 0.66 -0.78 2.22; H4 -1.03 -0.42 2.70; O5 0.04 1.21 1.95; H6 1.30 1.33 1.14; Rh(s) -0.34 1.05 -0.14; Rh(s) 2.36 1.08 -0.18; H(l) 2.93 -0.02 2.35; H(l) -2.35 2.05 2.26; H(l) 1.90 3.84 2.66"}}, "notes": ["CH3OH* is bound differently on the clean face (O to 1 Rh), so the two faces' values are of unlike states.", "Some of the clean face's values are from a cell of another width."], "doubts": ["The barrier to getting through the layer from the gas has no estimate here, and may be what limits this step."], "run_times": ["a search for a fragment's layers with the learned potential PET-MAD (191 atoms): 3,828 s on 16 vCPUs (AMD EPYC).", "anneals by molecular dynamics, and relaxations with a learned potential, and not DFT (139 atoms): 109 s on one shared H100.", "relaxations with a learned potential, and not DFT (139 atoms): 2 s on one shared H100.", "rev-vdW-DF2 relaxation of a slab in our DFT code, 4 runs (139 atoms): 261 to 433 s each on 16 vCPUs (AMD EPYC).", "a run of our DFT code that needed more memory (139 atoms): 1,418 s on 16 vCPUs (AMD EPYC).", "rev-vdW-DF2 single point on a slab in our DFT code, with a search for lower electronic states (139 atoms): 635 s on 32 vCPUs (AMD EPYC).", "a search for a fragment's poses with the learned potential PET-MAD (106 atoms): 303 s on 16 vCPUs (AMD EPYC).", "a search for a step's saddles with the learned potential PET-MAD, 2 runs (106 to 145 atoms): 1,226 to 2,186 s each on 16 vCPUs (AMD EPYC, Intel Xeon).", "a search for a fragment's poses among spectators with the learned potential PET-MAD (145 atoms): 630 s on 16 vCPUs (AMD EPYC).", "rev-vdW-DF2 search for a saddle and its ends in our DFT code, with the learned potential PET-MAD choosing the steps (145 atoms): 1,970 s on 16 vCPUs (AMD EPYC).", "rev-vdW-DF2 single point on a slab in our DFT code, with a search for lower electronic states, 3 runs (139 to 145 atoms): 92 to 1,422 s each on 16 vCPUs (AMD EPYC, Intel Xeon).", "r²SCAN+rVV10 single point on a slab in our DFT code, with a search for lower electronic states, 2 runs (139 to 145 atoms): 1,041 to 3,117 s each on 16 vCPUs (Intel Xeon).", "optB88-vdW single point on a slab in our DFT code, with a search for lower electronic states, 2 runs (139 to 145 atoms): 274 to 456 s each on 16 vCPUs (Intel Xeon).", "RPBE single point on a slab in our DFT code, with a search for lower electronic states, 2 runs (139 to 145 atoms): 117 to 236 s each on 16 vCPUs (AMD EPYC, Intel Xeon).", "rev-vdW-DF2 force constants of an adsorbate by finite differences in our DFT code (145 atoms): 3,972 s on 16 vCPUs (Intel Xeon)."]}